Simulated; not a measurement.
{"series": "Metals at charge 0 in amorphous La₂Hf₂O₇", "what_changes": "the metal", "about": "These values are gathered from the members' own records, and the series may have further members that aren't given here. A pair of members is compared in the methods that have both. The methods disagree on it if two put it in opposite orders, each by more than any stated margin, and it's otherwise too close to tell if one is within that margin. Signs are counted likewise. A percentage is null where the mean size is within the margin. Agreement between methods doesn't show that they're right.", "quantities": [{"quantity": "the barrier to moving 10 Å from the lowest site, in eV", "methods_and_checks": ["Plane-wave PAW DFT, at Γ, as means over one to four periodic amorphous cells. The cells were quenched by a learned potential, or built by bond switching with an assumed chemistry and annealed by one, and then relaxed by DFT. r²SCAN found the structures. The other methods are single points at its lowest sites and its one or two highest tops, and may themselves prefer others. DD-PBE0 is PBE0 with 1/ε∞ of exact exchange. The guest is one added atom, and a charge is the whole cell's. The barriers missed their check, as singly charged ions' barriers in SiO₂ and As₂Se₃ were about a quarter too low, and most other films and charges are unchecked. Cells scatter by about 20%, and barriers over 2.8 eV are usually too high, as lower chains are missed."], "members": [{"member": "Na", "note": "r²SCAN's cells give 1.82 and 2.52. Some have doubts on their state or path.", "r²SCAN+rVV10": 2.18, "PBEsol": 1.92, "HSE06": 2.14}, {"member": "Ti", "note": "r²SCAN's cells give 1.60 and 3.66. Some have doubts on their state or path.", "r²SCAN": 2.63, "r²SCAN+rVV10": 2.63, "PBEsol": 2.66, "HSE06": 2.68, "DD-PBE0": 2.7}, {"member": "Mn", "note": "Some have doubts on their state or path.", "r²SCAN": 1.76, "r²SCAN+rVV10": 1.8, "PBEsol": 1.34, "DD-PBE0": 1.86}, {"member": "Co", "r²SCAN": 1.38, "r²SCAN+rVV10": 1.39, "PBEsol": 1.25}, {"member": "Ni", "note": "Some have doubts on their state or path.", "r²SCAN": 1.68, "r²SCAN+rVV10": 1.67, "PBEsol": 1.65, "HSE06": 1.78, "DD-PBE0": 1.78}, {"member": "Cu", "note": "Some have doubts on their state or path.", "r²SCAN": 1.44, "r²SCAN+rVV10": 1.44, "PBEsol": 1.33, "HSE06": 1.53}, {"member": "Mo", "r²SCAN": 2.77, "r²SCAN+rVV10": 2.77, "PBEsol": 2.68, "HSE06": 2.84, "DD-PBE0": 2.85}, {"member": "Ru", "r²SCAN": 2.46, "PBEsol": 2.64, "HSE06": 2.56, "DD-PBE0": 2.56}, {"member": "Pd", "r²SCAN": 1.69, "r²SCAN+rVV10": 1.72, "PBEsol": 1.37, "DD-PBE0": 1.64}, {"member": "Ag", "note": "Some have doubts on their state or path.", "PBEsol": 2.05, "HSE06": 2.23, "DD-PBE0": 2.23}, {"member": "Ta", "note": "Some have doubts on their state or path.", "r²SCAN": 2.73, "r²SCAN+rVV10": 2.76, "PBEsol": 2.54, "HSE06": 2.68}, {"member": "W", "note": "Some have doubts on their state or path.", "r²SCAN": 2.64, "r²SCAN+rVV10": 2.62, "PBEsol": 2.83, "HSE06": 2.8, "DD-PBE0": 2.79}, {"member": "Ir", "r²SCAN": 2.15, "r²SCAN+rVV10": 2.15, "PBEsol": 1.73, "DD-PBE0": 2.13}, {"member": "Pt", "r²SCAN": 2.42, "r²SCAN+rVV10": 2.44, "HSE06": 2.37, "DD-PBE0": 2.38}]}]}